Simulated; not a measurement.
{"formula": "NdAlGe2O7", "space_group": "P2_1/c", "property": "phonon spectrum", "method": {"name": "harmonic phonons by finite displacements in r²SCAN", "program": "Our DFT code for the forces and phonopy 4.13 for the interpolation, with our own scripts for the force constants and sums", "known_error": "In our tests of r²SCAN on insulators without moments, the highest optical frequency at Γ, without any longitudinal shift, was typically 1.3% from the measured one (91 crystals) and the entropy at 298 K 1.2% (62), with nine in ten within about 6 and 4%, but one soft polar mode was 30% too low."}, "notes": ["The force constants are from frozen waves at 8 distinct wavevectors, on a superlattice that is at least 13 Å across.", "The LO–TO splitting is from Born charges and ε∞ found by perturbation theory in our DFT code with r²SCAN.", "The optical frequencies at Γ are without the shift of the longitudinal modes.", "The sums over the modes are given whether or not the crystal survives to each temperature, and leave out anharmonicity and thermal expansion.", "The sums also lack the part of the 4f electrons that are held in the core.", "An instability between the calculated wavevectors could be missed, as could a weak one to a uniform strain.", "The Debye temperature is that of a Debye spectrum with the same mean frequency, and can lie far from the usual one, which rests on the sound waves.", "The dispersion's lines are in the reciprocal axes of the conventional cell, and run from Γ up to the wave that doubles the primitive cell. A point with * is interpolated, which is least sure for the lowest branches, and can make a real mode imaginary. At ζ = 0 the longitudinal modes have their shift for that direction. Only the lowest and the highest modes are listed, and … stands for the rest.", "Wavevectors q are in the reciprocal axes of the conventional cell.", "Our tests of these vibrations against measurement had no crystal with a partly filled 4f shell in the core.", "The remaining notes are on the crystal's structure and ground state.", "Nd is calculated as trivalent, with its 4f electrons held in the core, so their moment and levels are left out. Its PAW file is pslibrary's, regenerated with an added f projector that was set by agreement with VASP.", "The gap in r²SCAN is usually too narrow, but the 4f levels that are left out, above all Pr's and Tb's, can really lie inside a wide gap, and make the real one narrower still."], "values": {"has_imaginary_modes": false, "highest_frequency_cm-1": 935, "optical_frequencies_at_gamma_cm-1": [86, 88, 98, 102, 107, 113, 116, 118, 120, 122, 128, 130, 131, 134, 136, 139, 140, 143, 152, 158, 167, 169, 169, 171, 174, 177, 182, 182, 187, 191, 200, 203, 204, 207, 213, 222, 230, 234, 240, 242, 250, 255, 259, 260, 263, 265, 268, 268, 280, 281, 284, 287, 300, 300, 306, 309, 313, 326, 329, 333, 339, 341, 358, 359, 368, 377, 386, 390, 390, 395, 397, 408, 410, 411, 419, 421, 422, 437, 441, 453, 460, 478, 483, 485, 485, 505, 505, 509, 519, 521, 534, 536, 544, 553, 559, 560, 583, 592, 610, 622, 623, 713, 720, 720, 736, 739, 746, 763, 773, 778, 779, 787, 802, 809, 812, 818, 824, 854, 855, 858, 859, 870, 872, 878, 884, 905, 907, 916, 931], "highest_longitudinal_frequency_at_gamma_cm-1": 935, "frequencies_at_zone_boundary_cm-1": {"q = (0, 0, 1/2)": [49, 49, 52, 52, 89, 89, 107, 107, 113, 113, 120, 120, 125, 125, 128, 128, 136, 136, 141, 141, 151, 151, 166, 166, 167, 167, 171, 171, 173, 173, 181, 181, 193, 193, 205, 205, 211, 211, 229, 229, 241, 241, 250, 250, 258, 258, 261, 261, 270, 270, 282, 282, 285, 285, 292, 292, 304, 304, 323, 323, 329, 329, 335, 335, 342, 342, 370, 370, 386, 386, 395, 395, 398, 398, 409, 409, 415, 415, 421, 421, 438, 438, 457, 457, 482, 482, 490, 490, 505, 505, 512, 512, 522, 522, 546, 546, 557, 557, 570, 570, 616, 616, 622, 622, 717, 717, 729, 729, 749, 749, 778, 778, 784, 784, 802, 802, 810, 810, 836, 836, 857, 857, 858, 858, 871, 871, 882, 882, 906, 906, 929, 929], "q = (1/2, 0, 0)": [61, 74, 76, 83, 87, 91, 93, 96, 101, 112, 116, 118, 121, 129, 133, 136, 137, 138, 142, 143, 146, 150, 153, 156, 157, 157, 166, 171, 171, 175, 179, 180, 186, 207, 208, 210, 218, 220, 224, 225, 226, 242, 247, 257, 258, 259, 263, 264, 264, 267, 276, 280, 282, 286, 287, 301, 301, 305, 312, 317, 333, 338, 346, 347, 350, 363, 366, 376, 379, 380, 387, 397, 397, 402, 403, 406, 419, 421, 421, 426, 452, 456, 456, 459, 465, 478, 494, 495, 499, 503, 509, 521, 522, 527, 536, 539, 555, 557, 561, 581, 590, 605, 609, 631, 707, 722, 723, 741, 750, 763, 765, 780, 781, 784, 792, 802, 810, 814, 819, 828, 844, 851, 859, 873, 874, 879, 887, 906, 916, 917, 918, 927], "q = (0, 1/2, 1/2)": [73, 73, 97, 97, 99, 99, 111, 111, 117, 117, 124, 124, 130, 130, 138, 138, 146, 146, 150, 150, 154, 154, 161, 161, 174, 174, 175, 175, 190, 190, 197, 197, 202, 202, 209, 209, 213, 213, 231, 231, 235, 235, 243, 243, 244, 244, 253, 253, 267, 267, 278, 278, 279, 279, 285, 285, 300, 300, 312, 312, 336, 336, 339, 339, 353, 353, 360, 360, 375, 375, 390, 390, 397, 397, 403, 403, 411, 411, 446, 446, 453, 453, 462, 462, 472, 472, 479, 479, 505, 505, 510, 510, 535, 535, 542, 542, 554, 554, 557, 557, 624, 624, 652, 652, 723, 723, 727, 727, 747, 747, 755, 755, 778, 778, 795, 795, 807, 807, 837, 837, 856, 856, 863, 863, 866, 866, 893, 893, 915, 915, 925, 925], "q = (0, 1/2, 0)": [74, 74, 88, 88, 103, 103, 107, 107, 115, 115, 126, 126, 132, 132, 136, 136, 148, 148, 154, 154, 158, 158, 161, 161, 168, 168, 177, 177, 186, 186, 198, 198, 200, 200, 210, 210, 216, 216, 228, 228, 237, 237, 242, 242, 247, 247, 257, 257, 265, 265, 269, 269, 284, 284, 293, 293, 297, 297, 307, 307, 336, 336, 340, 340, 351, 351, 361, 361, 379, 379, 387, 387, 394, 394, 399, 399, 417, 417, 443, 443, 455, 455, 464, 464, 472, 472, 477, 477, 501, 501, 513, 513, 533, 533, 542, 542, 550, 550, 578, 578, 614, 614, 654, 654, 721, 721, 730, 730, 738, 738, 766, 766, 774, 774, 794, 794, 806, 806, 834, 834, 856, 856, 862, 862, 867, 867, 892, 892, 914, 914, 927, 927], "q = (1/2, 0, 1/2)": [74, 74, 82, 82, 95, 95, 98, 98, 105, 105, 117, 117, 124, 124, 130, 130, 135, 135, 136, 136, 152, 152, 154, 154, 157, 157, 165, 165, 172, 172, 185, 185, 191, 191, 204, 204, 217, 217, 228, 228, 241, 241, 251, 251, 255, 255, 263, 263, 270, 270, 276, 276, 284, 284, 299, 299, 301, 301, 315, 315, 339, 339, 347, 347, 353, 353, 365, 365, 382, 382, 393, 393, 403, 403, 404, 404, 419, 419, 425, 425, 451, 451, 459, 459, 471, 471, 494, 494, 505, 505, 507, 507, 524, 524, 540, 540, 556, 556, 569, 569, 600, 600, 621, 621, 713, 713, 740, 740, 749, 749, 776, 776, 781, 781, 797, 797, 812, 812, 823, 823, 846, 846, 865, 865, 878, 878, 900, 900, 913, 913, 925, 925], "q = (1/2, 1/2, 0)": [92, 92, 97, 97, 106, 106, 111, 111, 114, 114, 121, 121, 124, 124, 140, 140, 143, 143, 152, 152, 161, 161, 164, 164, 168, 168, 179, 179, 186, 186, 193, 193, 201, 201, 214, 214, 219, 219, 224, 224, 235, 235, 242, 242, 249, 249, 258, 258, 265, 265, 270, 270, 281, 281, 292, 292, 296, 296, 308, 308, 329, 329, 344, 344, 347, 347, 374, 374, 381, 381, 391, 391, 397, 397, 411, 411, 422, 422, 438, 438, 446, 446, 456, 456, 478, 478, 481, 481, 507, 507, 512, 512, 521, 521, 534, 534, 546, 546, 581, 581, 608, 608, 646, 646, 723, 723, 727, 727, 745, 745, 760, 760, 769, 769, 795, 795, 810, 810, 838, 838, 848, 848, 863, 863, 878, 878, 899, 899, 915, 915, 924, 924], "q = (1/2, 1/2, 1/2)": [96, 96, 99, 99, 103, 103, 113, 113, 117, 117, 120, 120, 123, 123, 139, 139, 144, 144, 147, 147, 156, 156, 157, 157, 175, 175, 179, 179, 188, 188, 198, 198, 200, 200, 212, 212, 215, 215, 224, 224, 237, 237, 243, 243, 249, 249, 252, 252, 268, 268, 272, 272, 285, 285, 292, 292, 295, 295, 304, 304, 331, 331, 341, 341, 350, 350, 377, 377, 382, 382, 387, 387, 396, 396, 413, 413, 419, 419, 436, 436, 447, 447, 460, 460, 480, 480, 480, 480, 507, 507, 514, 514, 518, 518, 534, 534, 554, 554, 561, 561, 628, 628, 635, 635, 722, 722, 736, 736, 746, 746, 750, 750, 770, 770, 792, 792, 817, 817, 833, 833, 848, 848, 862, 862, 880, 880, 901, 901, 919, 919, 919, 919]}, "dispersion_cm-1": {"(ζ, 0, 0)": {"ζ = 0": [0, 0, 0, 86, 88, 98, 102, 107, 113, 115, 117, 120, 122, 129, 130, 131, 136, "…", 905, 907, 916, 919, 931], "ζ = 1/4*": [35, 44, 65, 76, 83, 98, 104, 108, 111, 113, 116, 119, 124, 126, 129, "…", 907, 909, 916, 919, 930], "ζ = 1/2": [61, 74, 76, 83, 87, 91, 93, 96, 101, 112, 116, 118, 121, 129, 133, "…", 907, 915, 917, 918, 927]}, "(0, ζ, 0)": {"ζ = 0": [0, 0, 0, 86, 88, 98, 102, 107, 113, 115, 117, 120, 122, 128, 130, 131, 134, "…", 884, 907, 916, 922, 931], "ζ = 1/4*": [42, 46, 85, 90, 94, 103, 108, 111, 115, 117, 117, 122, 127, 129, 129, "…", 890, 909, 917, 924, 928], "ζ = 1/2": [74, 74, 88, 88, 103, 103, 107, 107, 115, 115, 126, 126, 132, 132, 136, 136, 148, 148, 154, 154, 158, 158, 161, 161, 168, 168, 177, 177, 186, 186, "…", 862, 862, 867, 867, 892, 892, 914, 914, 927, 927]}, "(0, 0, ζ)": {"ζ = 0": [0, 0, 0, 86, 88, 98, 102, 107, 113, 115, 117, 120, 122, 129, 129, 131, 136, "…", 884, 905, 907, 926, 931], "ζ = 1/4*": [25, 27, 49, 72, 75, 104, 107, 108, 110, 116, 118, 118, 121, 126, 130, "…", 883, 905, 907, 927, 930], "ζ = 1/2": [49, 49, 52, 52, 89, 89, 107, 107, 113, 113, 120, 120, 125, 125, 128, 128, 136, 136, 141, 141, 151, 151, 166, 166, 167, 167, 171, 171, 173, 173, "…", 858, 858, 871, 871, 882, 882, 906, 906, 929, 929]}}, "density_of_states": {"bin_width_cm-1": 50, "percent_of_modes": [0, 4, 12, 10, 8, 10, 6, 6, 6, 5, 6, 3, 3, 0, 4, 4, 4, 5, 3]}, "mean_frequency_cm-1": 415, "mean_frequency_by_element_cm-1": {"Nd": 147, "Al": 434, "Ge": 304, "O": 482}, "debye_temperature_of_the_mean_frequency_K": 796, "widest_gap_cm-1": 51, "branch_groups": [{"branches": 104, "range_cm-1": [0, 656], "kinetic_energy_percent": {"O": 57, "Ge": 21, "Nd": 12, "Al": 11}}, {"branches": 28, "range_cm-1": [707, 935], "kinetic_energy_percent": {"O": 88}}], "zero_point_energy_meV_per_atom": 77.1, "vibrational_free_energy_meV_per_atom": {"50 K": 77, "100 K": 76, "200 K": 68, "298 K": 53, "600 K": -25, "1000 K": -183}, "vibrational_entropy_J_per_K_mol_atoms": {"50 K": 0.9, "100 K": 4.0, "200 K": 11.1, "298 K": 17.5, "600 K": 31.7, "1000 K": 43.6}, "isochoric_heat_capacity_J_per_K_mol_atoms": {"50 K": 2.4, "100 K": 7.0, "200 K": 13.8, "298 K": 17.7, "600 K": 22.5, "1000 K": 24.0}, "isochoric_specific_heat_at_298_K_J_per_g_K": 0.455, "mean_on_site_force_constant_N_per_m": {"Nd": 232, "Al": 352, "Ge": 588, "O": 279}, "rms_displacement_along_one_axis_at_298_K_Å": {"Nd": 0.064, "Al": 0.066, "Ge": 0.061, "O": 0.085}, "rms_displacement_along_one_axis_at_0_K_Å": {"Nd": 0.031, "Al": 0.043, "Ge": 0.034, "O": 0.056}, "rms_displacement_by_axis_at_298_K_Å": {"Nd": {"a": 0.067, "b": 0.057, "c": 0.065}, "Al": {"a": 0.065, "b": 0.071, "c": 0.06}, "Ge": {"a": 0.064, "b": 0.054, "c": 0.065}, "O": {"a": 0.091, "b": 0.074, "c": 0.087}}}, "structure": {"cell": {"a": 7.238, "b": 6.536, "c": 12.754, "beta": 117.55}, "sites": [["Nd", "4e", 0.2363, 0.1473, 0.4741], ["Al", "4e", 0.2133, 0.103, 0.7301], ["Ge", "4e", 0.2093, 0.6571, 0.4508], ["Ge", "4e", 0.3018, 0.59, 0.7197], ["O", "4e", 0.0046, 0.6622, 0.9149], ["O", "4e", 0.1606, 0.6814, 0.1873], ["O", "4e", 0.2023, 0.051, 0.8644], ["O", "4e", 0.2237, 0.1156, 0.277], ["O", "4e", 0.2473, 0.5026, 0.5736], ["O", "4e", 0.407, 0.6763, 0.9761], ["O", "4e", 0.4283, 0.1216, 0.6979]], "relaxed_in": "r²SCAN", "starting_structure": "a calculated one from the Materials Project"}, "ground_state": {"method": "r²SCAN", "program": "our DFT code", "energy_above_hull_meV_per_atom": 0, "magnetic_order_without_4f_moments": "none"}, "notes_on_the_results": {"notes": ["The zone's boundary is listed only where a wave doubles the cell. The softest mode there has 38% of its kinetic energy on Nd, 32% on Ge and 24% on O, and moves the atoms mostly along a."]}, "run_times": {"this_property": ["Our DFT code, r²SCAN single point, 299 runs: from 24 s (44 atoms, 32 k-points) to 4.2 min (88 atoms, 16 k-points) on 16 vCPUs (Intel Xeon), summing to 5.5 h.", "Our DFT code, r²SCAN DFPT permittivity and Born charges with their ground state (44 atoms, 18 k-points, 4×4×4 k-mesh for the field's response in a reduced basis): 13 min on 16 vCPUs (Intel Xeon).", "phonopy, phonon spectrum and thermal properties from given force constants (44 atoms): 15 s on 4 vCPUs (AMD EPYC).", "phonopy, phonon density of states from given force constants (44 atoms): 6 s on 4 vCPUs (AMD EPYC).", "phonopy, phonon dispersion from given force constants (44 atoms): 3 s on 4 vCPUs (AMD EPYC).", "Together these used 92 vCPU-hours."]}}